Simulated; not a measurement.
{"formula": "Sr2CuSn3", "space_group": "Fmmm", "property": "Mössbauer parameters", "of": {"nucleus": "119Sn"}, "method": {"name": "r²SCAN", "program": "dft", "known_error": "In our tests its isomer shifts missed 27 measured ones by 0.12 mm/s on average, and its splittings were typically a quarter off, and too large for tin(II)."}, "notes": ["The parameters are for atoms at rest. Velocities are for the γ ray of 23.87 keV. The splitting has the sign of eQVzz, for the excited level's tabulated quadrupole moment Q of −132 mb (Stone, IAEA, INDC(NDS)-0833, 2021). A site's number counts its element's sites in the structure's order.", "The isomer shift is against CaSnO₃ or SnO₂, from the density at the nucleus by a straight line that is fitted to the measured shifts of 27 sites. How well it ranks similar crystals hasn't been tested.", "Spin–orbit coupling is left out, which can move the gradients at and beside Sn. In our tests it moved some heavy elements' by next to nothing, and Bi's in Bi₂Se₃ by over half."], "values": {"sites": {"Sn1": {"isomer_shift_mm_per_s": 1.87, "quadrupole_splitting_mm_per_s": -1.16, "Vzz_1e21_V_per_m2": 13.3, "asymmetry": 0.6, "Vzz_axis": "along a"}, "Sn2": {"isomer_shift_mm_per_s": 1.9, "quadrupole_splitting_mm_per_s": -0.94, "Vzz_1e21_V_per_m2": 11.2, "asymmetry": 0.17, "Vzz_axis": "at 86° to its shortest bond (to Cu)"}}, "mean_isomer_shift_mm_per_s": 1.89}, "structure": {"cell": {"a": 9.23, "b": 9.626, "c": 16.036}, "sites": [["Sr", "8f", 0.25, 0.25, 0.25], ["Sr", "8h", 0, 0.2408, 0], ["Cu", "8i", 0, 0, 0.3317], ["Sn", "8i", 0, 0, 0.1747], ["Sn", "16n", 0.2332, 0, 0.4125]], "relaxed_in": "r²SCAN", "starting_structure": "a calculated one from the Alexandria database"}, "ground_state": {"method": "r²SCAN", "program": "dft", "energy_above_hull_meV_per_atom": 11, "magnetic_order": "none"}, "notes_on_the_results": {"notes": ["By Löwdin's projections, Sn1's valence shell holds 1.33 s and 3.07 p electrons, of which the p orbital along the axis of Vzz holds 0.84 electrons, and the two across it 1.12 each on average; Sn2's valence shell holds 1.34 s and 3.02 p electrons, of which the p orbital along the axis of Vzz holds 0.84 electrons, and the two across it 1.09 each on average. These counts move charge from anions to cations, so they compare only between sites with like neighbours, and to about 0.03 electron. In our tests such counts followed large changes of a gradient, but not always those of about 10%. In a few test crystals an s electron was worth about +3.6 mm/s of shift, and a p electron −0.4."]}, "run_times": {"this_property": ["r²SCAN single point with electric field gradients, 2 runs (12 atoms): 14 s (256 k-points) and 15 s (512 k-points) on 16 vCPUs (AMD EPYC).", "r²SCAN single point (12 atoms, 256 k-points): 15 s on 16 vCPUs (AMD EPYC).", "Together these used 12 vCPU-minutes."]}}